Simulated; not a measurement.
{"formula": "NaCaRh4Ge4", "space_group": "P4/mmm", "property": "electric field gradients and quadrupole couplings", "method": {"name": "r²SCAN", "program": "dft", "known_error": "In our tests on 74 crystals, 83 quadrupole couplings of various elements lay typically 10% from the measured ones, and within 25% four times in five, though small ones can be far off."}, "notes": ["The gradients are for atoms at rest. Vzz is the tensor's principal value of largest size. A coupling is the size of eQVzz/h, for the isotope's tabulated quadrupole moment Q (Stone, IAEA, INDC(NDS)-0833, 2021). A site's number counts its element's sites in the structure's order."], "caution": "Some of these results are doubtful; see the notes after them.", "structure": {"cell": {"a": 4.133, "c": 10.393}, "sites": [["Na", "1a", 0, 0, 0], ["Ca", "1d", 0.5, 0.5, 0.5], ["Rh", "4i", 0, 0.5, 0.2511], ["Ge", "2g", 0, 0, 0.3728], ["Ge", "2h", 0.5, 0.5, 0.1267]], "relaxed_in": "r²SCAN", "starting_structure": "a calculated one, made by putting other elements into a structure from the Materials Project or the Crystallography Open Database and relaxing it with the learned potential PET-OMat"}, "values": {"sites": {"Na": {"Vzz_1e21_V_per_m2": -0.77, "asymmetry": 0.0, "Vzz_axis": "along c", "isotope": "23Na", "quadrupole_coupling_size_MHz": 1.94, "highest_NQR_line_MHz": 0.971}, "Ca": {"Vzz_1e21_V_per_m2": -2.35, "asymmetry": 0.0, "isotope": "43Ca", "quadrupole_coupling_size_MHz": 2.31, "highest_NQR_line_MHz": 0.496}, "Rh": {"Vzz_1e21_V_per_m2": 1.4, "asymmetry": 0.01}, "Ge1": {"Vzz_1e21_V_per_m2": 4.5, "asymmetry": 0.0, "isotope": "73Ge", "quadrupole_coupling_size_MHz": 21.3, "highest_NQR_line_MHz": 3.56}, "Ge2": {"Vzz_1e21_V_per_m2": 3.29, "asymmetry": 0.0, "isotope": "73Ge", "quadrupole_coupling_size_MHz": 15.6, "highest_NQR_line_MHz": 2.6}}}, "ground_state": {"method": "r²SCAN", "program": "dft", "energy_above_hull_meV_per_atom": 3, "magnetic_order": "none"}, "notes_on_the_results": {"notes": ["At Ca, Rh, Ge1 and Ge2, a coarser mesh of k-points may change the gradient by up to a quarter, or by 0.04 × 10²¹ V/m² where it is small."]}, "run_times": {"this_property": ["r²SCAN single point with electric field gradients (10 atoms, 2,250 k-points): 19 s on 16 vCPUs (Intel Xeon).", "r²SCAN single point with electric field gradients (10 atoms, 1,014 k-points): 47 s on 4 vCPUs (Intel Xeon).", "Together these used 8.2 vCPU-minutes."]}}